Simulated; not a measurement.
{"formula": "SrCoNpO5", "space_group": "C2/c", "property": "magnetic ordering temperature, exchange couplings and magnons", "method": {"name": "r²SCAN+U (U = 2.3 eV on Co and 1 eV on Np) fit to collinear orders' energies, with a classical Monte Carlo", "program": "The DFT code and UppASD 6.0.2", "known_error": "On oxides and fluorides with a U it was mostly too low, and came within a quarter of the measured ordering temperature for 7 of 9 in our first test but only 1 of 11 in a second, where it gave 0.1 to 2 times the measured one, and it was far too high for a ferromagnetic iodide."}, "notes": ["The couplings are from the energies of collinear orders, with the relaxed crystal held. 24 runs were made, in cells of up to 32 atoms. The k-meshes have 20 to 45 points.", "The Curie–Weiss temperature is much rougher than an ordering temperature, and can have the wrong sign where couplings compete.", "With a U the couplings and magnons may still be too strong. Classical spins order too low, which can hide that in the temperature.", "The remaining notes are on the crystal's structure and ground state.", "The ground state's moments on neptunium are the spins alone, without the orbital moments that spin–orbit coupling brings. The real moments on neptunium, and their order, may be quite different, or they may vanish.", "In our tests on oxides, the gap in r²SCAN with a U missed measured ones by 0.5 eV on average, and was about as often too wide as too narrow.", "With spin–orbit coupling a gap in r²SCAN+U is usually too narrow, so it needn't be nearer the real one than the gap without.", "r²SCAN+U can choose the wrong magnetic order, or give one to a crystal that really has none."], "caution": "The crystal's structure or ground state is in some doubt; see the notes after the results.", "structure": {"cell": {"a": 7.027, "b": 9.615, "c": 7.93, "beta": 114.38}, "sites": [["Sr", "4e", 0, 0.3304, 0.25], ["Co", "4e", 0, 0.6874, 0.25], ["Np", "4a", 0, 0, 0], ["O", "4e", 0, 0.0749, 0.25], ["O", "8f", 0.0975, 0.1991, 0.5981], ["O", "8f", 0.1967, 0.449, 0.9131]], "relaxed_in": "r²SCAN+U (U = 2.3 eV on Co and 1 eV on Np)", "starting_structure": "a calculated one from the Alexandria database"}, "values": {"curie_temperature_K": null}, "ground_state": {"method": "r²SCAN+U", "program": "dft", "energy_above_hull_meV_per_atom": 71, "magnetic_order": "ferromagnetic"}, "notes_on_the_results": {"notes": ["Because of the f moments of Np, none of the figures below is given as a value.", "They are fitted to E = −Σ J e·e over pairs of unit vectors, so a positive J favours parallel spins. There are 16 couplings, out to 7.0 Å, which take in those of longer bonds. Of the couplings, 10 are too small to tell from none, and taken as none. The fit has no separate term for one bond within that reach, at 7.03 Å, so its coupling is either missing or taken in by others. The fit misses the energies by 0.37 meV per spin, where those energies span 28 meV per spin. With only 7 of the couplings it misses by 0.44, so the others may be standing in for something else, and the results are rough. The spins are Co 3.0 and Np 1.0 μB, by the orders' net moments. Spin–orbit coupling is left out, and the functional describes the f moments of Np badly, so what follows may be far from the truth.", "The chief couplings in meV, each with the first atom's number of such neighbours: Co–Np +3.4 (2 at 3.60 Å), +10.0 (2 at 3.71 Å); Np–Np −1.6 (2 at 3.96 Å); Co–Co −1.6 (2 at 4.24 Å), +1.8 (2 at 5.36 Å), −0.9 (2 at 7.03 Å).", "All of one atom's couplings add up to: Co +25.2, Np +23.7 meV.", "In the model this order is stable against every small turn, so no spiral, canting or other order lies lower.", "In a classical Monte Carlo (UppASD) it orders at 44 K, against 95 K in mean field. The Curie–Weiss temperature is +56 K for these classical spins.", "Magnons, by UppASD's linear spin-wave theory without anisotropy: their band is 71 meV wide, and the stiffness D of ħω = Dq² is 25 meV Å², the geometric mean of three principal values that run from 3.5 to 80. That is an exchange stiffness A of 0.33 pJ/m.", "With the same couplings, quantum spins that all had one S would have mean-field and Curie–Weiss temperatures (S + 1)/S times as large as these classical ones. But the model's moments differ in size, and if the real spins do too, no such factor holds.", "The remaining notes are on the crystal's structure and ground state.", "The gap depends on the magnetic order: on the k-points of the final runs in r²SCAN+U, an order with opposed spins at +1.1 meV per Co or Np atom has a gap about 0.4 eV wider than the given order's."]}, "run_times": {"this_property": ["r²SCAN+U single point, 3 runs (16 atoms, 45 k-points, spin-polarised): 38 to 79 s each on 4 vCPUs (Intel Xeon), summing to 2.8 min.", "r²SCAN+U single point, 21 runs (spin-polarised): from 20 s (32 atoms, 20 k-points) to 2.3 min (32 atoms, 24 k-points) on 16 vCPUs, summing to 25 min.", "UppASD, classical Heisenberg Monte Carlo temperature scan with the model's ground state and spin waves (4 spins and 16 couplings per cell, supercells of some thousands of spins): 19 s on 16 vCPUs (AMD EPYC).", "Together these used 7.1 vCPU-hours."]}}